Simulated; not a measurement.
{"formula": "YRuGa2", "space_group": "P2_1/m", "property": "plasma frequency and Fermi velocity", "method": {"name": "r²SCAN", "program": "The DFT code and BoltzTraP2 26.3.1", "known_error": "In our tests on 28 metals, its plasma frequencies missed the measured ones by 13% in the median and were mostly too high, most of all in the magnets Fe and FeSn, at 1.7 and 2.6 times the measured."}, "notes": ["BoltzTraP2 interpolated the bands from 392 irreducible k-points. The sums over the Fermi surface are at 300 K, without spin–orbit coupling. The plasma frequency is Drude's, unscreened. All electrons are taken to have one mean free path λ, which isn't calculated. Correlations that make electrons heavier are left out."], "structure": {"cell": {"a": 4.394, "b": 6.43, "c": 5.361, "beta": 107.83}, "sites": [["Y", "2e", 0.0561, 0.25, 0.1497], ["Ru", "2e", 0.8584, 0.25, 0.5975], ["Ga", "4f", 0.4021, 0.0533, 0.7185]], "relaxed_in": "r²SCAN", "starting_structure": "a calculated one from the Alexandria database"}, "values": {"plasma_frequency_eV": 3.48, "rms_fermi_velocity_1e5_m_per_s": 4.17, "resistivity_times_mean_free_path_1e-16_ohm_m2": 17.8, "lowest_plasma_frequency_eV": 3.01, "highest_plasma_frequency_eV": 4.18, "resistivity_times_mean_free_path_along_best_axis_1e-16_ohm_m2": 12.2, "resistivity_times_mean_free_path_along_worst_axis_1e-16_ohm_m2": 23.1}, "ground_state": {"method": "r²SCAN", "program": "dft", "energy_above_hull_meV_per_atom": 18, "magnetic_order": "none"}, "notes_on_the_results": {"notes": ["The plasma frequency is 4.18 eV at 16° from [10−1], 3.15 along b and 3.01 at 5° from [101], with a root mean square of 3.48. On their own k-mesh, these sums have 0.48 states per eV and atom at the Fermi level.", "The resistivity times λ is 12.2 × 10⁻¹⁶ Ω m² at 16° from [10−1], 23.0 at 4° from [101] and 23.1 along b, with a harmonic mean of 17.8.", "The remaining notes are on the crystal's structure and ground state.", "Another structure of this formula, one from Alexandria in space group Pnma, lies 13 meV per atom below the crystal."]}, "run_times": {"this_property": ["r²SCAN single point with band energies, 3 runs (8 atoms, 320 k-points): from 8 s (bands at 150 k-points) to 13 s (bands at 320 k-points) on 16 vCPUs (AMD EPYC), summing to 34 s.", "BoltzTraP2, band interpolation and Boltzmann transport, 2 runs (8 atoms, 6 bands): 4 s (150 irreducible k-points) and 4 s (392 irreducible k-points) on 4 vCPUs (AMD EPYC).", "Together these used 9.6 vCPU-minutes."]}}